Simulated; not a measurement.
{"material": "amorphous Al₀.₈Sm₀.₂O₁.₅ on GaN", "family": "amorphous insulators on GaN and silicon carbide", "design": {"channel": "GaN", "host": "Al", "guest": "Sm", "share": 0.2, "nitrogen": 0}, "what": "one periodic stack of amorphous Al₀.₈Sm₀.₂O₁.₅ and GaN(0001), with two interfaces", "formula": "Al40Ga120Sm10H18N120O84", "method": "Quenched from the melt with the learned potential PET-MAD, and partly relaxed in r²SCAN (our DFT code) with the channel's inner planes held. The barriers use this stack's line-up, HSE06 edges for the channel, and dielectric-dependent PBE0 edges for the vibrating glass. The channel is two mirrored halves, whose backs are capped with hydrogen and face each other across a gap.", "check_against_measurements": {"summary": "Barriers for holes were compared with 18 photoemission values from three groups, mostly of simple oxides on GaN. A change of insulator within one group's values was 0.63 eV off, against 1.03 eV for predicting no change, but among the metal oxides alone it was hardly better than predicting no change. Barriers for electrons failed the same check (1.6 eV off, no better than no change), and oxynitrides, the interface's own dipole and the other properties are unchecked.", "properties": {"barrier for holes": {"bar": "missed, with an error in a change of 0.63 eV, where 0.5 was allowed and predicting no change gives 1.03", "least_change_taken_as_resolved": "0.65 eV"}}, "failed": {"barrier for electrons": "an error in a change of 1.63 eV, against a bar of 0.50 and 1.60 for predicting no change"}}, "known_limit": "Against 12 measured cases on GaN and SiC, ten of this method's conduction edges were within about 0.8 eV, as often high as low. MgO's was about 3 eV too low, and that of an oxide of Al and Ti 1.5 eV too high. So a change in the barrier for electrons between insulators was no better than predicting none. Where our DFT code holds a lanthanide's 4f shell in the core, it uses pslibrary's PAW files with an added f projector. That projector was set by agreement with VASP, so a repeat in VASP isn't wholly independent.", "caveats": ["The learned potential treated Sm as Y. DFT has Sm with its 4f shell in the core, so the edges leave out any 4f levels.", "By our own rule, a cell is partly crystallised if its cations' strongest Bragg peak is over half a perfect crystal's. Glassy ones have 0.15 to 0.4 of it, and some lie between.", "The hybrid's gaps of these glasses can miss those of real films by about 2 eV either way. Silica's is 9.9 eV against a measured 8.9 (Afanas'ev and Stesmans, 2000), and MgO's barriers on GaN are 2.3 eV for holes and 0.1 for electrons, against a measured 1.2 and 2.8 (Supardan and colleagues, 2019)."], "against_photoemission": "This very pair wasn't compared. In the check's Al₂O₃ on GaN, the insulator's conduction edge over the channel's valence edge is 0.13 eV above the median of 3 series of measurements (whose values span 0.8 eV), and the barrier for holes is within 0.1 eV of the median of 2 series of measurements (whose values span 0.8 eV). This design may miss by another amount.", "quench_ps": 13.8, "partly_crystallised": false, "strongest_bragg_peak_of_the_cations": 0.166, "barriers_ev": {"electrons": 1.494, "holes": 2.118}, "r2scan_gap_at_one_k_point_ev": 2.246, "largest_force_left_ev_angstrom": 0.043, "structure_from_learned_potential": {"lattice_angstrom": [[9.567, 5.524, 0.0], [-9.567, 5.524, 0.0], [0.0, 0.0, 46.258]], "sites_fractional": [["Ga", 0.9978, 0.509, 0.6077], ["Ga", 0.1679, 0.8349, 0.6056], ["Ga", 0.0, 0.0029, 0.606], ["Ga", 0.1715, 0.3401, 0.6069], ["Ga", 0.3352, 0.6671, 0.6053], ["Ga", 0.3261, 0.1632, 0.6052], ["Ga", 0.4957, 0.4982, 0.6094], ["Ga", 0.6684, 0.8326, 0.6061], ["Ga", 0.5033, 0.997, 0.6057], ["Ga", 0.6606, 0.3281, 0.6059], ["Ga", 0.8314, 0.6679, 0.608], ["Ga", 0.8317, 0.1682, 0.6066], ["N", 0.1673, 0.6676, 0.5928], ["N", 0.3364, 0.0002, 0.5928], ["N", 0.1635, 0.1704, 0.592], ["N", 0.3364, 0.502, 0.5919], ["N", 0.5016, 0.8321, 0.5915], ["N", 0.4951, 0.3327, 0.5934], ["N", 0.6634, 0.6617, 0.5935], ["N", 0.8336, 0.003, 0.5927], ["N", 0.6662, 0.1658, 0.5916], ["N", 0.8279, 0.499, 0.5936], ["N", 0.9992, 0.8338, 0.5923], ["N", 0.0001, 0.3392, 0.5944], ["Ga", 0.1668, 0.6665, 0.5505], ["Ga", 0.3341, 0.9999, 0.5504], ["Ga", 0.1659, 0.1673, 0.5502], ["Ga", 0.3344, 0.5001, 0.5504], ["Ga", 0.5004, 0.8332, 0.55], ["Ga", 0.4994, 0.3341, 0.5509], ["Ga", 0.6659, 0.6651, 0.5512], ["Ga", 0.8334, 0.0005, 0.5505], ["Ga", 0.6667, 0.1665, 0.5501], ["Ga", 0.8327, 0.5002, 0.551], ["Ga", 0.9994, 0.8331, 0.5505], ["Ga", 0.0002, 0.3344, 0.5513], ["N", 0.0, 0.5, 0.5366], ["N", 0.1667, 0.8333, 0.5366], ["N", 0.0, 0.0, 0.5366], ["N", 0.1667, 0.3333, 0.5366], ["N", 0.3333, 0.6667, 0.5366], ["N", 0.3333, 0.1667, 0.5366], ["N", 0.5, 0.5, 0.5366], ["N", 0.6667, 0.8333, 0.5366], ["N", 0.5, 0.0, 0.5366], ["N", 0.6667, 0.3333, 0.5366], ["N", 0.8333, 0.6667, 0.5366], ["N", 0.8333, 0.1667, 0.5366], ["Ga", 0.0, 0.5, 0.4943], ["Ga", 0.1667, 0.8333, 0.4943], ["Ga", 0.0, 0.0, 0.4943], ["Ga", 0.1667, 0.3333, 0.4943], ["Ga", 0.3333, 0.6667, 0.4943], ["Ga", 0.3333, 0.1667, 0.4943], ["Ga", 0.5, 0.5, 0.4943], ["Ga", 0.6667, 0.8333, 0.4943], ["Ga", 0.5, 0.0, 0.4943], ["Ga", 0.6667, 0.3333, 0.4943], ["Ga", 0.8333, 0.6667, 0.4943], ["Ga", 0.8333, 0.1667, 0.4943], ["N", 0.1667, 0.6667, 0.4804], ["N", 0.3333, 1.0, 0.4804], ["N", 0.1667, 0.1667, 0.4804], ["N", 0.3333, 0.5, 0.4804], ["N", 0.5, 0.8333, 0.4804], ["N", 0.5, 0.3333, 0.4804], ["N", 0.6667, 0.6667, 0.4804], ["N", 0.8333, 1.0, 0.4804], ["N", 0.6667, 0.1667, 0.4804], ["N", 0.8333, 0.5, 0.4804], ["N", 0.0, 0.8333, 0.4804], ["N", 1.0, 0.3333, 0.4804], ["Ga", 0.1667, 0.6667, 0.4381], ["Ga", 0.3333, 1.0, 0.4381], ["Ga", 0.1667, 0.1667, 0.4381], ["Ga", 0.3333, 0.5, 0.4381], ["Ga", 0.5, 0.8333, 0.4381], ["Ga", 0.5, 0.3333, 0.4381], ["Ga", 0.6667, 0.6667, 0.4381], ["Ga", 0.8333, 1.0, 0.4381], ["Ga", 0.6667, 0.1667, 0.4381], ["Ga", 0.8333, 0.5, 0.4381], ["Ga", 0.0, 0.8333, 0.4381], ["Ga", 1.0, 0.3333, 0.4381], ["N", 0.0, 0.5, 0.4243], ["N", 0.1667, 0.8333, 0.4243], ["N", 0.0, 0.0, 0.4243], ["N", 0.1667, 0.3333, 0.4243], ["N", 0.3333, 0.6667, 0.4243], ["N", 0.3333, 0.1667, 0.4243], ["N", 0.5, 0.5, 0.4243], ["N", 0.6667, 0.8333, 0.4243], ["N", 0.5, 0.0, 0.4243], ["N", 0.6667, 0.3333, 0.4243], ["N", 0.8333, 0.6667, 0.4243], ["N", 0.8333, 0.1667, 0.4243], ["Ga", 0.0, 0.5, 0.382], ["Ga", 0.1667, 0.8333, 0.382], ["Ga", 0.0, 0.0, 0.382], ["Ga", 0.1667, 0.3333, 0.382], ["Ga", 0.3333, 0.6667, 0.382], ["Ga", 0.3333, 0.1667, 0.382], ["Ga", 0.5, 0.5, 0.382], ["Ga", 0.6667, 0.8333, 0.382], ["Ga", 0.5, 0.0, 0.382], ["Ga", 0.6667, 0.3333, 0.382], ["Ga", 0.8333, 0.6667, 0.382], ["Ga", 0.8333, 0.1667, 0.382], ["N", 0.1667, 0.6667, 0.3681], ["N", 0.3333, 1.0, 0.3681], ["N", 0.1667, 0.1667, 0.3681], ["N", 0.3333, 0.5, 0.3681], ["N", 0.5, 0.8333, 0.3681], ["N", 0.5, 0.3333, 0.3681], ["N", 0.6667, 0.6667, 0.3681], ["N", 0.8333, 1.0, 0.3681], ["N", 0.6667, 0.1667, 0.3681], ["N", 0.8333, 0.5, 0.3681], ["N", 0.0, 0.8333, 0.3681], ["N", 1.0, 0.3333, 0.3681], ["H", 0.3333, 1.0, 0.3461], ["H", 0.1667, 0.1667, 0.3461], ["H", 0.3333, 0.5, 0.3461], ["H", 0.5, 0.8333, 0.3461], ["H", 0.6667, 0.6667, 0.3461], ["H", 0.6667, 0.1667, 0.3461], ["H", 0.8333, 0.5, 0.3461], ["H", 0.0, 0.8333, 0.3461], ["H", 1.0, 0.3333, 0.3461], ["Ga", 0.0065, 0.5062, 0.0001], ["Ga", 0.1724, 0.8403, 0.9987], ["Ga", 0.005, 0.004, 0.9982], ["Ga", 0.1815, 0.3358, 0.9999], ["Ga", 0.332, 0.666, 0.0004], ["Ga", 0.3377, 0.168, 0.0032], ["Ga", 0.5035, 0.5016, 0.0016], ["Ga", 0.6668, 0.837, 0.0027], ["Ga", 0.5044, 0.0007, 0.0011], ["Ga", 0.6712, 0.3354, 0.9988], ["Ga", 0.8386, 0.6721, 0.0011], ["Ga", 0.8445, 0.1746, 0.9981], ["N", 0.1696, 0.6729, 0.0133], ["N", 0.3376, 0.9987, 0.015], ["N", 0.1687, 0.1644, 0.0151], ["N", 0.3398, 0.5065, 0.0146], ["N", 0.4984, 0.8325, 0.0147], ["N", 0.5068, 0.337, 0.0147], ["N", 0.6711, 0.6713, 0.0148], ["N", 0.8374, 0.0046, 0.0126], ["N", 0.6729, 0.1676, 0.0129], ["N", 0.8383, 0.5043, 0.0135], ["N", 0.0064, 0.8386, 0.0133], ["N", 0.0117, 0.3402, 0.0133], ["Ga", 0.1669, 0.6678, 0.0559], ["Ga", 0.3334, 0.9989, 0.0566], ["Ga", 0.1663, 0.166, 0.0565], ["Ga", 0.3339, 0.5007, 0.0565], ["Ga", 0.4993, 0.833, 0.0567], ["Ga", 0.5016, 0.334, 0.0565], ["Ga", 0.6673, 0.667, 0.0566], ["Ga", 0.8349, 0.0016, 0.0556], ["Ga", 0.6679, 0.167, 0.0555], ["Ga", 0.8338, 0.5004, 0.0559], ["Ga", 0.0015, 0.8348, 0.0557], ["Ga", 0.0017, 0.3342, 0.0555], ["N", 0.0, 0.5, 0.07], ["N", 0.1667, 0.8333, 0.07], ["N", 0.0, 0.0, 0.07], ["N", 0.1667, 0.3333, 0.07], ["N", 0.3333, 0.6667, 0.07], ["N", 0.3333, 0.1667, 0.07], ["N", 0.5, 0.5, 0.07], ["N", 0.6667, 0.8333, 0.07], ["N", 0.5, 0.0, 0.07], ["N", 0.6667, 0.3333, 0.07], ["N", 0.8333, 0.6667, 0.07], ["N", 0.8333, 0.1667, 0.07], ["Ga", 0.0, 0.5, 0.1123], ["Ga", 0.1667, 0.8333, 0.1123], ["Ga", 0.0, 0.0, 0.1123], ["Ga", 0.1667, 0.3333, 0.1123], ["Ga", 0.3333, 0.6667, 0.1123], ["Ga", 0.3333, 0.1667, 0.1123], ["Ga", 0.5, 0.5, 0.1123], ["Ga", 0.6667, 0.8333, 0.1123], ["Ga", 0.5, 0.0, 0.1123], ["Ga", 0.6667, 0.3333, 0.1123], ["Ga", 0.8333, 0.6667, 0.1123], ["Ga", 0.8333, 0.1667, 0.1123], ["N", 0.1667, 0.6667, 0.1261], ["N", 0.3333, 1.0, 0.1261], ["N", 0.1667, 0.1667, 0.1261], ["N", 0.3333, 0.5, 0.1261], ["N", 0.5, 0.8333, 0.1261], ["N", 0.5, 0.3333, 0.1261], ["N", 0.6667, 0.6667, 0.1261], ["N", 0.8333, 1.0, 0.1261], ["N", 0.6667, 0.1667, 0.1261], ["N", 0.8333, 0.5, 0.1261], ["N", 0.0, 0.8333, 0.1261], ["N", 1.0, 0.3333, 0.1261], ["Ga", 0.1667, 0.6667, 0.1684], ["Ga", 0.3333, 1.0, 0.1684], ["Ga", 0.1667, 0.1667, 0.1684], ["Ga", 0.3333, 0.5, 0.1684], ["Ga", 0.5, 0.8333, 0.1684], ["Ga", 0.5, 0.3333, 0.1684], ["Ga", 0.6667, 0.6667, 0.1684], ["Ga", 0.8333, 1.0, 0.1684], ["Ga", 0.6667, 0.1667, 0.1684], ["Ga", 0.8333, 0.5, 0.1684], ["Ga", 0.0, 0.8333, 0.1684], ["Ga", 1.0, 0.3333, 0.1684], ["N", 0.0, 0.5, 0.1823], ["N", 0.1667, 0.8333, 0.1823], ["N", 0.0, 0.0, 0.1823], ["N", 0.1667, 0.3333, 0.1823], ["N", 0.3333, 0.6667, 0.1823], ["N", 0.3333, 0.1667, 0.1823], ["N", 0.5, 0.5, 0.1823], ["N", 0.6667, 0.8333, 0.1823], ["N", 0.5, 0.0, 0.1823], ["N", 0.6667, 0.3333, 0.1823], ["N", 0.8333, 0.6667, 0.1823], ["N", 0.8333, 0.1667, 0.1823], ["Ga", 0.0, 0.5, 0.2246], ["Ga", 0.1667, 0.8333, 0.2246], ["Ga", 0.0, 0.0, 0.2246], ["Ga", 0.1667, 0.3333, 0.2246], ["Ga", 0.3333, 0.6667, 0.2246], ["Ga", 0.3333, 0.1667, 0.2246], ["Ga", 0.5, 0.5, 0.2246], ["Ga", 0.6667, 0.8333, 0.2246], ["Ga", 0.5, 0.0, 0.2246], ["Ga", 0.6667, 0.3333, 0.2246], ["Ga", 0.8333, 0.6667, 0.2246], ["Ga", 0.8333, 0.1667, 0.2246], ["N", 0.1667, 0.6667, 0.2384], ["N", 0.3333, 1.0, 0.2384], ["N", 0.1667, 0.1667, 0.2384], ["N", 0.3333, 0.5, 0.2384], ["N", 0.5, 0.8333, 0.2384], ["N", 0.5, 0.3333, 0.2384], ["N", 0.6667, 0.6667, 0.2384], ["N", 0.8333, 1.0, 0.2384], ["N", 0.6667, 0.1667, 0.2384], ["N", 0.8333, 0.5, 0.2384], ["N", 0.0, 0.8333, 0.2384], ["N", 1.0, 0.3333, 0.2384], ["H", 0.3333, 1.0, 0.2605], ["H", 0.1667, 0.1667, 0.2605], ["H", 0.3333, 0.5, 0.2605], ["H", 0.5, 0.8333, 0.2605], ["H", 0.6667, 0.6667, 0.2605], ["H", 0.6667, 0.1667, 0.2605], ["H", 0.8333, 0.5, 0.2605], ["H", 0.0, 0.8333, 0.2605], ["H", 1.0, 0.3333, 0.2605], ["O", 0.0082, 0.8429, 0.6851], ["Al", 0.4802, 0.8104, 0.9453], ["Al", 0.8536, 0.849, 0.6652], ["O", 0.3371, 0.4434, 0.7576], ["O", 0.0124, 0.0496, 0.837], ["O", 0.9085, 0.0959, 0.7436], ["O", 0.2711, 0.9219, 0.7403], ["O", 0.2494, 0.5131, 0.8113], ["O", 0.4953, 0.6783, 0.6897], ["O", 0.1814, 0.6911, 0.9027], ["O", 0.6282, 0.9018, 0.7394], ["O", 0.8072, 0.4808, 0.864], ["O", 0.129, 0.4307, 0.9182], ["O", 0.9756, 0.1922, 0.8881], ["O", 0.4153, 0.6408, 0.864], ["O", 0.2254, 0.1688, 0.799], ["Al", 0.4362, 0.3689, 0.7455], ["O", 0.6744, 0.6942, 0.9142], ["O", 0.4031, 0.0861, 0.9136], ["Al", 0.2865, 0.0939, 0.7281], ["Sm", 0.6155, 0.4389, 0.8391], ["O", 0.8073, 0.1194, 0.8415], ["O", 0.7825, 0.9294, 0.7957], ["Al", 0.1297, 0.2218, 0.8197], ["O", 0.3816, 0.1559, 0.9658], ["Al", 0.054, 0.9276, 0.8574], ["Al", 0.1485, 0.9814, 0.6629], ["O", 0.4359, 0.8708, 0.6937], ["O", 0.317, 0.6701, 0.9588], ["O", 0.3577, 0.2902, 0.7119], ["O", 0.0563, 0.8091, 0.7865], ["Al", 0.7985, 0.9233, 0.7288], ["O", 0.0091, 0.5367, 0.8072], ["Al", 0.9848, 0.4069, 0.7812], ["O", 0.5021, 0.7219, 0.78], ["O", 0.0492, 0.4875, 0.8624], ["Al", 0.3849, 0.1651, 0.7937], ["Al", 0.4827, 0.7778, 0.718], ["O", 0.6144, 0.4704, 0.7542], ["O", 0.9952, 0.5413, 0.6483], ["Al", 0.5225, 0.8197, 0.662], ["O", 0.3707, 0.6766, 0.6445], ["O", 0.1869, 0.8705, 0.9574], ["O", 0.5626, 0.2889, 0.8025], ["Al", 0.3391, 0.7496, 0.8801], ["O", 0.01, 0.0153, 0.9583], ["Al", 0.6278, 0.0161, 0.8541], ["O", 0.5446, 0.9848, 0.6449], ["Al", 0.4296, 0.0901, 0.8763], ["O", 0.4091, 0.1978, 0.7562], ["Sm", 0.0791, 0.2138, 0.9338], ["O", 0.4723, 0.7809, 0.9082], ["Al", 0.9596, 0.6678, 0.81], ["O", 0.5378, 0.5141, 0.9623], ["O", 0.6985, 0.0981, 0.7797], ["O", 0.6793, 0.8271, 0.6455], ["O", 0.6947, 0.9134, 0.8728], ["Al", 0.0135, 0.7015, 0.6655], ["O", 0.6255, 0.1679, 0.8727], ["Al", 0.3519, 0.5303, 0.6665], ["O", 0.8243, 0.8072, 0.7505], ["O", 0.8877, 0.2191, 0.9592], ["Al", 0.8237, 0.1064, 0.8045], ["O", 0.9659, 0.3342, 0.7128], ["Al", 0.0092, 0.3624, 0.8898], ["Al", 0.8583, 0.3545, 0.947], ["O", 0.3365, 0.9901, 0.8027], ["O", 0.8325, 0.7115, 0.9619], ["O", 0.1342, 0.0876, 0.7394], ["Al", 0.3693, 0.865, 0.8224], ["Sm", 0.1325, 0.2854, 0.7308], ["O", 0.4325, 0.9341, 0.8642], ["Al", 0.612, 0.9083, 0.7822], ["O", 0.8007, 0.9191, 0.6928], ["O", 0.0028, 0.747, 0.846], ["O", 0.6419, 0.1832, 0.6968], ["O", 0.6188, 0.2765, 0.6444], ["Al", 0.1658, 0.5875, 0.935], ["O", 0.8505, 0.6903, 0.6478], ["Al", 0.5899, 0.7324, 0.8834], ["Sm", 0.7614, 0.181, 0.7333], ["Al", 0.2304, 0.8582, 0.7754], ["O", 0.6212, 0.8042, 0.9626], ["O", 0.7805, 0.5632, 0.8011], ["O", 0.0018, 0.9941, 0.6457], ["Sm", 0.657, 0.661, 0.78], ["O", 0.2431, 0.729, 0.8456], ["Sm", 0.4433, 0.3215, 0.9349], ["Al", 0.9916, 0.6156, 0.8748], ["O", 0.8247, 0.1945, 0.6467], ["Al", 0.8835, 0.0371, 0.8675], ["O", 0.5487, 0.9232, 0.8194], ["O", 0.328, 0.6846, 0.7373], ["Al", 0.3579, 0.0085, 0.947], ["O", 0.8226, 0.3664, 0.7659], ["O", 0.231, 0.0354, 0.8655], ["O", 0.2825, 0.7463, 0.7903], ["Al", 0.2783, 0.8643, 0.7034], ["O", 0.8619, 0.3551, 0.9085], ["O", 0.6353, 0.4162, 0.9062], ["Al", 0.7368, 0.594, 0.8943], ["O", 0.2859, 0.0274, 0.6922], ["O", 0.0125, 0.5176, 0.9588], ["O", 0.2625, 0.2501, 0.9068], ["Al", 0.6664, 0.6785, 0.9512], ["Al", 0.7189, 0.3345, 0.8884], ["O", 0.2468, 0.3295, 0.8477], ["O", 0.4621, 0.4652, 0.65], ["Al", 0.6939, 0.4035, 0.7779], ["Al", 0.1672, 0.567, 0.7196], ["O", 0.1223, 0.4826, 0.7564], ["Sm", 0.4551, 0.2792, 0.6708], ["O", 0.243, 0.3273, 0.9639], ["O", 0.6572, 0.6281, 0.8646], ["O", 0.9576, 0.9351, 0.8872], ["Al", 0.1469, 0.5662, 0.8302], ["O", 0.1629, 0.839, 0.6457], ["O", 0.0008, 0.2563, 0.7989], ["O", 0.2865, 0.1376, 0.6444], ["O", 0.1313, 0.6853, 0.699], ["O", 0.4786, 0.9589, 0.9602], ["Al", 0.373, 0.514, 0.8359], ["Al", 0.2815, 0.2187, 0.8712], ["Sm", 0.009, 0.3675, 0.6671], ["Sm", 0.996, 0.9739, 0.7741], ["O", 0.9169, 0.6656, 0.903], ["O", 0.452, 0.2571, 0.8625], ["O", 0.7045, 0.3392, 0.9603], ["O", 0.5058, 0.5201, 0.8156], ["Al", 0.6575, 0.1527, 0.6606], ["Al", 0.3174, 0.5995, 0.7726], ["O", 0.2193, 0.4711, 0.6964], ["Sm", 0.0018, 0.8491, 0.9314], ["O", 0.1904, 0.3849, 0.6456]]}, "structure_after_r2scan": {"lattice_angstrom": [[9.567, 5.524, 0.0], [-9.567, 5.524, 0.0], [0.0, 0.0, 46.258]], "sites_fractional": [["Ga", 0.9952, 0.5085, 0.6062], ["Ga", 0.1656, 0.8329, 0.6056], ["Ga", 0.9979, 0.0004, 0.6057], ["Ga", 0.1703, 0.3384, 0.6065], ["Ga", 0.3335, 0.6645, 0.6052], ["Ga", 0.3247, 0.1614, 0.6056], ["Ga", 0.4941, 0.496, 0.6095], ["Ga", 0.665, 0.8299, 0.6059], ["Ga", 0.5006, 0.9942, 0.6052], ["Ga", 0.6594, 0.3269, 0.6045], ["Ga", 0.8286, 0.6661, 0.6075], ["Ga", 0.8293, 0.1649, 0.6061], ["N", 0.1667, 0.6669, 0.5925], ["N", 0.3343, 0.9983, 0.5927], ["N", 0.1621, 0.1684, 0.5921], ["N", 0.3353, 0.5002, 0.5918], ["N", 0.4992, 0.8298, 0.5913], ["N", 0.4927, 0.3307, 0.5931], ["N", 0.6609, 0.6599, 0.5933], ["N", 0.8313, 0.0002, 0.5925], ["N", 0.6644, 0.1628, 0.5912], ["N", 0.8257, 0.4983, 0.5927], ["N", 0.9976, 0.832, 0.592], ["N", 0.998, 0.3375, 0.5944], ["Ga", 0.1671, 0.6669, 0.5503], ["Ga", 0.3338, 0.9999, 0.5504], ["Ga", 0.1658, 0.1671, 0.5503], ["Ga", 0.3346, 0.5001, 0.5504], ["Ga", 0.5002, 0.8329, 0.5499], ["Ga", 0.4986, 0.3339, 0.5508], ["Ga", 0.6654, 0.6648, 0.5511], ["Ga", 0.833, 0.0, 0.5505], ["Ga", 0.6665, 0.1659, 0.5498], ["Ga", 0.8323, 0.5004, 0.5505], ["Ga", 0.9992, 0.8329, 0.5504], ["Ga", 1.0, 0.334, 0.5512], ["N", 0.0, 0.5, 0.5366], ["N", 0.1667, 0.8333, 0.5366], ["N", 0.0, 0.0, 0.5366], ["N", 0.1667, 0.3333, 0.5366], ["N", 0.3333, 0.6667, 0.5366], ["N", 0.3333, 0.1667, 0.5366], ["N", 0.5, 0.5, 0.5366], ["N", 0.6667, 0.8333, 0.5366], ["N", 0.5, 0.0, 0.5366], ["N", 0.6667, 0.3333, 0.5366], ["N", 0.8333, 0.6667, 0.5366], ["N", 0.8333, 0.1667, 0.5366], ["Ga", 0.0, 0.5, 0.4943], ["Ga", 0.1667, 0.8333, 0.4943], ["Ga", 0.0, 0.0, 0.4943], ["Ga", 0.1667, 0.3333, 0.4943], ["Ga", 0.3333, 0.6667, 0.4943], ["Ga", 0.3333, 0.1667, 0.4943], ["Ga", 0.5, 0.5, 0.4943], ["Ga", 0.6667, 0.8333, 0.4943], ["Ga", 0.5, 0.0, 0.4943], ["Ga", 0.6667, 0.3333, 0.4943], ["Ga", 0.8333, 0.6667, 0.4943], ["Ga", 0.8333, 0.1667, 0.4943], ["N", 0.1667, 0.6667, 0.4804], ["N", 0.3333, 1.0, 0.4804], ["N", 0.1667, 0.1667, 0.4804], ["N", 0.3333, 0.5, 0.4804], ["N", 0.5, 0.8333, 0.4804], ["N", 0.5, 0.3333, 0.4804], ["N", 0.6667, 0.6667, 0.4804], ["N", 0.8333, 1.0, 0.4804], ["N", 0.6667, 0.1667, 0.4804], ["N", 0.8333, 0.5, 0.4804], ["N", 0.0, 0.8333, 0.4804], ["N", 1.0, 0.3333, 0.4804], ["Ga", 0.1667, 0.6667, 0.4381], ["Ga", 0.3333, 1.0, 0.4381], ["Ga", 0.1667, 0.1667, 0.4381], ["Ga", 0.3333, 0.5, 0.4381], ["Ga", 0.5, 0.8333, 0.4381], ["Ga", 0.5, 0.3333, 0.4381], ["Ga", 0.6667, 0.6667, 0.4381], ["Ga", 0.8333, 1.0, 0.4381], ["Ga", 0.6667, 0.1667, 0.4381], ["Ga", 0.8333, 0.5, 0.4381], ["Ga", 0.0, 0.8333, 0.4381], ["Ga", 1.0, 0.3333, 0.4381], ["N", 0.0, 0.5, 0.4243], ["N", 0.1667, 0.8333, 0.4243], ["N", 0.0, 0.0, 0.4243], ["N", 0.1667, 0.3333, 0.4243], ["N", 0.3333, 0.6667, 0.4243], ["N", 0.3333, 0.1667, 0.4243], ["N", 0.5, 0.5, 0.4243], ["N", 0.6667, 0.8333, 0.4243], ["N", 0.5, 0.0, 0.4243], ["N", 0.6667, 0.3333, 0.4243], ["N", 0.8333, 0.6667, 0.4243], ["N", 0.8333, 0.1667, 0.4243], ["Ga", 0.0, 0.5, 0.382], ["Ga", 0.1667, 0.8333, 0.382], ["Ga", 0.0, 0.0, 0.382], ["Ga", 0.1667, 0.3333, 0.382], ["Ga", 0.3333, 0.6667, 0.382], ["Ga", 0.3333, 0.1667, 0.382], ["Ga", 0.5, 0.5, 0.382], ["Ga", 0.6667, 0.8333, 0.382], ["Ga", 0.5, 0.0, 0.382], ["Ga", 0.6667, 0.3333, 0.382], ["Ga", 0.8333, 0.6667, 0.382], ["Ga", 0.8333, 0.1667, 0.382], ["N", 0.1667, 0.6667, 0.3681], ["N", 0.3333, 1.0, 0.3681], ["N", 0.1667, 0.1667, 0.3681], ["N", 0.3333, 0.5, 0.3681], ["N", 0.5, 0.8333, 0.3681], ["N", 0.5, 0.3333, 0.3681], ["N", 0.6667, 0.6667, 0.3681], ["N", 0.8333, 1.0, 0.3681], ["N", 0.6667, 0.1667, 0.3681], ["N", 0.8333, 0.5, 0.3681], ["N", 0.0, 0.8333, 0.3681], ["N", 1.0, 0.3333, 0.3681], ["H", 0.3333, 1.0, 0.3461], ["H", 0.1667, 0.1667, 0.3461], ["H", 0.3333, 0.5, 0.3461], ["H", 0.5, 0.8333, 0.3461], ["H", 0.6667, 0.6667, 0.3461], ["H", 0.6667, 0.1667, 0.3461], ["H", 0.8333, 0.5, 0.3461], ["H", 0.0, 0.8333, 0.3461], ["H", 1.0, 0.3333, 0.3461], ["Ga", 0.0045, 0.5043, 0.0003], ["Ga", 0.1706, 0.838, 1.0], ["Ga", 0.0027, 0.0005, 0.9984], ["Ga", 0.1787, 0.3333, 0.9994], ["Ga", 0.3304, 0.6637, 0.0007], ["Ga", 0.3359, 0.1657, 0.0036], ["Ga", 0.5021, 0.501, 0.002], ["Ga", 0.6653, 0.8364, 0.0026], ["Ga", 0.5023, 0.9987, 0.0013], ["Ga", 0.6679, 0.3344, 0.9986], ["Ga", 0.8369, 0.67, 0.0005], ["Ga", 0.8406, 0.1737, 0.9985], ["N", 0.168, 0.6702, 0.0137], ["N", 0.3368, 0.9975, 0.0155], ["N", 0.1669, 0.1626, 0.0149], ["N", 0.337, 0.5033, 0.0146], ["N", 0.4969, 0.8309, 0.0149], ["N", 0.5047, 0.3359, 0.0147], ["N", 0.6706, 0.6709, 0.0147], ["N", 0.8358, 0.0039, 0.0127], ["N", 0.6698, 0.1668, 0.013], ["N", 0.8363, 0.5025, 0.0135], ["N", 0.0036, 0.8356, 0.0136], ["N", 0.0098, 0.3385, 0.0132], ["Ga", 0.1666, 0.6673, 0.0561], ["Ga", 0.3335, 0.9989, 0.0569], ["Ga", 0.1659, 0.166, 0.0564], ["Ga", 0.3333, 0.5001, 0.0564], ["Ga", 0.499, 0.8329, 0.0567], ["Ga", 0.5015, 0.3339, 0.0565], ["Ga", 0.6675, 0.6671, 0.0566], ["Ga", 0.8346, 0.0015, 0.0556], ["Ga", 0.6674, 0.167, 0.0556], ["Ga", 0.8335, 0.5003, 0.0557], ["Ga", 0.0007, 0.8341, 0.0558], ["Ga", 0.0017, 0.3341, 0.0555], ["N", 0.0, 0.5, 0.07], ["N", 0.1667, 0.8333, 0.07], ["N", 0.0, 0.0, 0.07], ["N", 0.1667, 0.3333, 0.07], ["N", 0.3333, 0.6667, 0.07], ["N", 0.3333, 0.1667, 0.07], ["N", 0.5, 0.5, 0.07], ["N", 0.6667, 0.8333, 0.07], ["N", 0.5, 0.0, 0.07], ["N", 0.6667, 0.3333, 0.07], ["N", 0.8333, 0.6667, 0.07], ["N", 0.8333, 0.1667, 0.07], ["Ga", 0.0, 0.5, 0.1123], ["Ga", 0.1667, 0.8333, 0.1123], ["Ga", 0.0, 0.0, 0.1123], ["Ga", 0.1667, 0.3333, 0.1123], ["Ga", 0.3333, 0.6667, 0.1123], ["Ga", 0.3333, 0.1667, 0.1123], ["Ga", 0.5, 0.5, 0.1123], ["Ga", 0.6667, 0.8333, 0.1123], ["Ga", 0.5, 0.0, 0.1123], ["Ga", 0.6667, 0.3333, 0.1123], ["Ga", 0.8333, 0.6667, 0.1123], ["Ga", 0.8333, 0.1667, 0.1123], ["N", 0.1667, 0.6667, 0.1261], ["N", 0.3333, 1.0, 0.1261], ["N", 0.1667, 0.1667, 0.1261], ["N", 0.3333, 0.5, 0.1261], ["N", 0.5, 0.8333, 0.1261], ["N", 0.5, 0.3333, 0.1261], ["N", 0.6667, 0.6667, 0.1261], ["N", 0.8333, 1.0, 0.1261], ["N", 0.6667, 0.1667, 0.1261], ["N", 0.8333, 0.5, 0.1261], ["N", 0.0, 0.8333, 0.1261], ["N", 1.0, 0.3333, 0.1261], ["Ga", 0.1667, 0.6667, 0.1684], ["Ga", 0.3333, 1.0, 0.1684], ["Ga", 0.1667, 0.1667, 0.1684], ["Ga", 0.3333, 0.5, 0.1684], ["Ga", 0.5, 0.8333, 0.1684], ["Ga", 0.5, 0.3333, 0.1684], ["Ga", 0.6667, 0.6667, 0.1684], ["Ga", 0.8333, 1.0, 0.1684], ["Ga", 0.6667, 0.1667, 0.1684], ["Ga", 0.8333, 0.5, 0.1684], ["Ga", 0.0, 0.8333, 0.1684], ["Ga", 1.0, 0.3333, 0.1684], ["N", 0.0, 0.5, 0.1823], ["N", 0.1667, 0.8333, 0.1823], ["N", 0.0, 0.0, 0.1823], ["N", 0.1667, 0.3333, 0.1823], ["N", 0.3333, 0.6667, 0.1823], ["N", 0.3333, 0.1667, 0.1823], ["N", 0.5, 0.5, 0.1823], ["N", 0.6667, 0.8333, 0.1823], ["N", 0.5, 0.0, 0.1823], ["N", 0.6667, 0.3333, 0.1823], ["N", 0.8333, 0.6667, 0.1823], ["N", 0.8333, 0.1667, 0.1823], ["Ga", 0.0, 0.5, 0.2246], ["Ga", 0.1667, 0.8333, 0.2246], ["Ga", 0.0, 0.0, 0.2246], ["Ga", 0.1667, 0.3333, 0.2246], ["Ga", 0.3333, 0.6667, 0.2246], ["Ga", 0.3333, 0.1667, 0.2246], ["Ga", 0.5, 0.5, 0.2246], ["Ga", 0.6667, 0.8333, 0.2246], ["Ga", 0.5, 0.0, 0.2246], ["Ga", 0.6667, 0.3333, 0.2246], ["Ga", 0.8333, 0.6667, 0.2246], ["Ga", 0.8333, 0.1667, 0.2246], ["N", 0.1667, 0.6667, 0.2384], ["N", 0.3333, 1.0, 0.2384], ["N", 0.1667, 0.1667, 0.2384], ["N", 0.3333, 0.5, 0.2384], ["N", 0.5, 0.8333, 0.2384], ["N", 0.5, 0.3333, 0.2384], ["N", 0.6667, 0.6667, 0.2384], ["N", 0.8333, 1.0, 0.2384], ["N", 0.6667, 0.1667, 0.2384], ["N", 0.8333, 0.5, 0.2384], ["N", 0.0, 0.8333, 0.2384], ["N", 1.0, 0.3333, 0.2384], ["H", 0.3333, 1.0, 0.2605], ["H", 0.1667, 0.1667, 0.2605], ["H", 0.3333, 0.5, 0.2605], ["H", 0.5, 0.8333, 0.2605], ["H", 0.6667, 0.6667, 0.2605], ["H", 0.6667, 0.1667, 0.2605], ["H", 0.8333, 0.5, 0.2605], ["H", 0.0, 0.8333, 0.2605], ["H", 1.0, 0.3333, 0.2605], ["O", 0.9967, 0.8379, 0.6847], ["Al", 0.4762, 0.8064, 0.9454], ["Al", 0.8455, 0.8461, 0.665], ["O", 0.3516, 0.4524, 0.7577], ["O", 0.9924, 0.0399, 0.8361], ["O", 0.8889, 0.0927, 0.7412], ["O", 0.2488, 0.904, 0.7406], ["O", 0.229, 0.5023, 0.8119], ["O", 0.4863, 0.6734, 0.6904], ["O", 0.1897, 0.7037, 0.9076], ["O", 0.6064, 0.8937, 0.7387], ["O", 0.7912, 0.457, 0.86], ["O", 0.12, 0.4295, 0.9175], ["O", 0.9604, 0.1923, 0.886], ["O", 0.3963, 0.6339, 0.8646], ["O", 0.2085, 0.1659, 0.7984], ["Al", 0.4222, 0.3502, 0.7449], ["O", 0.6576, 0.6871, 0.9147], ["O", 0.381, 0.0718, 0.914], ["Al", 0.261, 0.0733, 0.7283], ["Sm", 0.5889, 0.4237, 0.84], ["O", 0.788, 0.1153, 0.8411], ["O", 0.7603, 0.9272, 0.7952], ["Al", 0.1107, 0.2144, 0.8197], ["O", 0.3776, 0.1516, 0.9662], ["Al", 0.026, 0.9133, 0.8567], ["Al", 0.1408, 0.9757, 0.6627], ["O", 0.4181, 0.8602, 0.6933], ["O", 0.3158, 0.6639, 0.9596], ["O", 0.3332, 0.2749, 0.7124], ["O", 0.0312, 0.7905, 0.7846], ["Al", 0.7764, 0.9171, 0.7277], ["O", 0.9892, 0.5275, 0.8078], ["Al", 0.9724, 0.3976, 0.7828], ["O", 0.4759, 0.7209, 0.7801], ["O", 0.0419, 0.4928, 0.8622], ["Al", 0.3624, 0.1529, 0.7937], ["Al", 0.4588, 0.7656, 0.7183], ["O", 0.602, 0.4422, 0.7508], ["O", 0.9862, 0.5414, 0.6462], ["Al", 0.5154, 0.8141, 0.6624], ["O", 0.3666, 0.6711, 0.6444], ["O", 0.1869, 0.8653, 0.9596], ["O", 0.5404, 0.2758, 0.8013], ["Al", 0.3255, 0.7456, 0.8817], ["O", 0.003, 0.0021, 0.9587], ["Al", 0.6107, 0.0107, 0.8541], ["O", 0.537, 0.9787, 0.6446], ["Al", 0.4122, 0.0784, 0.8773], ["O", 0.3833, 0.1773, 0.7559], ["Sm", 0.0531, 0.1975, 0.933], ["O", 0.4678, 0.7786, 0.9084], ["Al", 0.932, 0.6523, 0.808], ["O", 0.5313, 0.5152, 0.9627], ["O", 0.6769, 0.0935, 0.7791], ["O", 0.671, 0.8211, 0.6452], ["O", 0.6789, 0.9087, 0.8719], ["Al", 0.0023, 0.6964, 0.6652], ["O", 0.6079, 0.1599, 0.8734], ["Al", 0.3473, 0.5247, 0.6667], ["O", 0.7958, 0.7971, 0.7491], ["O", 0.8724, 0.216, 0.9595], ["Al", 0.8013, 0.1013, 0.8042], ["O", 0.9658, 0.3633, 0.7139], ["Al", 0.0012, 0.3651, 0.8891], ["Al", 0.8499, 0.3552, 0.9468], ["O", 0.3102, 0.9771, 0.8026], ["O", 0.8285, 0.7035, 0.9609], ["O", 0.1088, 0.0679, 0.7386], ["Al", 0.3499, 0.862, 0.824], ["Sm", 0.1242, 0.2783, 0.7313], ["O", 0.4191, 0.9274, 0.865], ["Al", 0.5916, 0.9037, 0.7822], ["O", 0.7894, 0.9179, 0.6917], ["O", 0.9735, 0.735, 0.8434], ["O", 0.6242, 0.1837, 0.6943], ["O", 0.6206, 0.2749, 0.6425], ["Al", 0.1633, 0.5847, 0.9359], ["O", 0.8414, 0.6865, 0.6472], ["Al", 0.5752, 0.7295, 0.8833], ["Sm", 0.7462, 0.1833, 0.7327], ["Al", 0.2066, 0.842, 0.7759], ["O", 0.6209, 0.8055, 0.9627], ["O", 0.7547, 0.5499, 0.7996], ["O", 0.9963, 0.9905, 0.6454], ["Sm", 0.6138, 0.6323, 0.7758], ["O", 0.2246, 0.7301, 0.8476], ["Sm", 0.4259, 0.318, 0.9345], ["Al", 0.9577, 0.5982, 0.8695], ["O", 0.8176, 0.184, 0.6464], ["Al", 0.8654, 0.0331, 0.8666], ["O", 0.5282, 0.9215, 0.8192], ["O", 0.3002, 0.6734, 0.737], ["Al", 0.3534, 0.0029, 0.948], ["O", 0.8133, 0.3615, 0.7671], ["O", 0.2013, 0.0122, 0.8661], ["O", 0.2516, 0.7285, 0.7932], ["Al", 0.2589, 0.848, 0.7038], ["O", 0.8514, 0.3529, 0.9083], ["O", 0.6201, 0.4107, 0.9025], ["Al", 0.7191, 0.5928, 0.8944], ["O", 0.2703, 0.0137, 0.6927], ["O", 0.0074, 0.5149, 0.9591], ["O", 0.239, 0.2325, 0.9061], ["Al", 0.663, 0.6775, 0.9515], ["Al", 0.7084, 0.3272, 0.8875], ["O", 0.2262, 0.3169, 0.8481], ["O", 0.4598, 0.4621, 0.6501], ["Al", 0.6784, 0.39, 0.7781], ["Al", 0.1359, 0.5451, 0.7193], ["O", 0.1128, 0.4689, 0.7586], ["Sm", 0.4581, 0.2722, 0.6726], ["O", 0.2307, 0.3218, 0.9627], ["O", 0.6448, 0.6283, 0.8644], ["O", 0.9357, 0.9292, 0.8867], ["Al", 0.1397, 0.5763, 0.8286], ["O", 0.1526, 0.8335, 0.6454], ["O", 0.9818, 0.2446, 0.7987], ["O", 0.2842, 0.1305, 0.6446], ["O", 0.1111, 0.6719, 0.698], ["O", 0.4768, 0.9561, 0.9604], ["Al", 0.3494, 0.5031, 0.8371], ["Al", 0.2524, 0.1961, 0.8707], ["Sm", 0.0037, 0.3694, 0.6659], ["Sm", 0.9697, 0.9594, 0.7752], ["O", 0.8995, 0.6531, 0.8995], ["O", 0.4206, 0.2322, 0.8617], ["O", 0.6968, 0.3427, 0.9597], ["O", 0.4812, 0.512, 0.8162], ["Al", 0.6511, 0.1474, 0.659], ["Al", 0.297, 0.5933, 0.773], ["O", 0.2131, 0.4649, 0.6964], ["Sm", 0.0091, 0.8411, 0.9297], ["O", 0.1893, 0.3829, 0.6451]]}, "definitions": "The barrier for holes is the channel's valence edge less the insulator's, and that for electrons is the insulator's conduction edge less the channel's. By our own rule, the glass's valence edge passes over one filled level for every 20 anions, which in oxides usually puts it 0.2 to 0.7 eV under the highest, and with nitrogen can put it further. Its conduction edge passes over up to as many empty levels that are spread over fewer than ten atoms.", "run_times": ["r²SCAN and HSE06 on the channel's crystal in our DFT code (4 atoms): 11 s on 16 vCPUs (Intel Xeon).", "melt, quench and vibrations of the glass with PET-MAD, 6 runs (115 atoms): 1,378 to 2,561 s each on 4 vCPUs (AMD EPYC).", "r²SCAN relaxation of the glass in our DFT code, 6 runs (115 atoms): 91 to 213 s each on 16 vCPUs (AMD EPYC, Intel Xeon).", "levels of the glass in our DFT code, once with HSE06 and twice with dielectric-dependent PBE0, 6 runs (115 atoms): 148 to 347 s each on 16 vCPUs (AMD EPYC, Intel Xeon).", "melt and quench of the insulator on the channel with PET-MAD, 10 runs (302 atoms): 1,147 to 1,619 s each on 16 vCPUs (AMD EPYC, Intel Xeon).", "r²SCAN relaxation of the stack in our DFT code, 10 runs (392 atoms): 365 to 788 s each on 16 vCPUs (AMD EPYC, Intel Xeon)."]}